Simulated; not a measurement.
{"material": "Fm-3m TaC(100) on Im-3m Li(100)", "family": "joints between two conductors", "design": {"substrate": "Li", "film": "TaC", "fit": 1}, "method": "One abrupt interface between two stoichiometric slabs in vacuum, at 0 K, with the film strained to the substrate. Indices are on the axes of each space group's standard setting. Each crystal was relaxed beforehand in r²SCAN+rVV10 in VASP. The learned potential PET-MAD ranked its faces and endings, and with D3 chose the arrangement, and but for magnetic metals and some other magnets set the film's thinning and inner displacements and each slab's far face, which DFT holds as they are. r²SCAN+rVV10 in our DFT code (PAW, 480 eV, dipole correction) relaxed up to 6 Å on each side of the interface, and the same atoms of each slab alone, for up to three pairs of endings. The values are those of the pair with the highest work of separation less the cost of its two cuts, which is the potential's less what the bare slabs gain in DFT.", "check_against_measurements": {"summary": "The works were compared with published values for 30 pairs. The 6 pairs of solid elements, whose values rest on estimated surface energies, were 0.27 J/m² off (root mean square), but the 24 of a metal on a carbide, nitride or boride, mostly measured as liquid drops and then raised by 28% (the median by which the solid metals' calculated surface energies exceed their liquids' measured surface tensions), were 1.3 J/m² too high on average, and their differences hardly beat predicting none (1.15 against 1.26 J/m²). The work functions of 41 faces, nearly all of elements, were 0.31 eV off, and 0.11 eV too low on average. Works between other compounds, and the distance, are unchecked. About a fifth of the library was added after this comparison: most of its magnets, ordered alloys and semimetals, every crystal of over 24 atoms, and those with Pr, Nd or a noble gas.", "properties": {"work of separation": {"bar": "missed, with an error in a change of 1.18 J/m², against a bar of 0.45 and 1.44 for predicting no change", "least_change_taken_as_resolved": "1.45 J/m²"}, "contact potential": {"bar": "missed, with an error in a change of 0.41 eV, against a bar of 0.30 and 0.82 for predicting no change", "least_change_taken_as_resolved": "0.45 eV"}}}, "warnings": ["Nothing tests how far the two crystals would react in time, or whether this interface could be grown. Other faces, endings or oxygen contents can give very different values."], "caution": "Some of these results are doubtful; see the notes after them.", "substrate": {"formula": "Li", "space_group": "Im-3m", "lattice_lengths_A": [3.474, 3.474, 3.474], "face": "(100)", "cells_in_the_ending": 1, "outer_planes_before_relaxing": "Li, Li at 1.7 Å", "bare_work_function_eV": 3.07}, "film": {"formula": "TaC", "space_group": "Fm-3m", "lattice_lengths_A": [4.455, 4.455, 4.455], "face": "(100)", "cells_in_the_ending": 1, "outer_planes_before_relaxing": "TaC, TaC at 2.2 Å", "on_the_relaxed_bare_face": "each element's outermost atom lies at a depth of 0.0 Å for C and 0.2 Å for Ta", "note": "The lattice lengths are the unstrained crystal's, and the bare levels the strained film's.", "bare_work_function_eV": 3.53}, "fit": "5 cells of TaC(100) on 4 of Li(100), with [031] along [001], in 48.3 Å² and 88 atoms; the film is strained by −1.4% and −1.4% in the plane and +0.5% along its normal", "values": {"work_of_separation_J_per_m2": 1.74, "shortest_distance_across_A": 2.05, "contact_potential_eV": 0.46}, "standard_errors": {}, "definitions": {"work_of_separation_J_per_m2": "The energy to part the interface into two relaxed slabs, with the film still strained.", "shortest_distance_across_A": "The shortest distance between an atom of the substrate and one of the film.", "contact_potential_eV": "The film's work function less the substrate's, on the bare faces that join."}, "search": ["the learned potential PET-MAD, with D3's dispersion, relaxed 32 placings, and has a work of separation of 1.81 J/m² for this one", "TaC ends, before relaxing and in one cell of its face, in TaC, TaC at 2.2 Å"], "other_endings": [], "bonding": "shortest distance across 2.05 Å (C–Li, the film's atom first); contacts within 1.17 times their covalent radii and 0.7 Å of both atoms' shortest: C–Li 10.4 per nm² at 2.05–2.11 Å", "structure": {"cell_A": [[6.948, 0.0, 0.0], [0.0, 6.948, 0.0], [0.0, 0.0, 38.4]], "symbols": "Li Li Li Li Li Li Li Li Li Li Li Li Li Li Li Li Li Li Li Li Li Li Li Li Li Li Li Li Ta C Ta C Ta C Ta C Ta C Ta C Ta C Ta C Ta C Ta C Ta C Ta C Ta C Ta C Ta C Ta C Ta C Ta C Ta C Ta C Ta C Ta C Ta C Ta C Ta C Ta C Ta C Ta C Ta C Ta C", "substrate_atoms": 28, "positions_from_the_learned_potential_A": [[0.0, 0.01, 7.46], [1.74, 1.75, 9.31], [6.95, 0.0, 10.99], [1.74, 1.74, 12.67], [6.87, 6.92, 14.0], [1.86, 1.02, 17.59], [5.92, 6.56, 17.63], [0.0, 3.49, 7.46], [1.74, 5.22, 9.31], [6.95, 3.48, 10.99], [1.74, 5.21, 12.67], [0.08, 3.51, 14.06], [1.24, 5.7, 15.86], [0.44, 3.75, 17.62], [3.48, 0.01, 7.46], [5.21, 1.75, 9.31], [3.47, 0.0, 10.99], [5.21, 1.74, 12.67], [3.72, 0.21, 15.01], [6.54, 1.69, 15.95], [3.21, 5.15, 17.65], [3.48, 3.49, 7.46], [5.21, 5.22, 9.31], [3.47, 3.48, 10.99], [5.21, 5.21, 12.67], [2.8, 3.13, 15.17], [5.21, 4.66, 15.72], [4.49, 2.41, 17.63], [5.96, 6.56, 30.7], [1.1, 5.86, 30.94], [6.65, 1.69, 28.56], [5.96, 6.56, 28.64], [5.96, 6.55, 26.38], [3.87, 0.3, 26.38], [6.65, 1.69, 24.15], [5.96, 6.56, 24.16], [5.96, 6.56, 21.93], [6.65, 1.69, 21.89], [6.65, 1.69, 19.77], [5.96, 6.56, 19.64], [0.4, 3.78, 30.7], [2.49, 3.08, 30.94], [1.09, 5.86, 28.56], [0.4, 3.78, 28.64], [0.4, 3.78, 26.38], [5.26, 4.47, 26.38], [1.09, 5.86, 24.14], [0.4, 3.78, 24.16], [0.39, 3.77, 21.93], [1.09, 5.86, 21.89], [1.1, 5.86, 19.78], [0.41, 3.78, 19.64], [3.18, 5.17, 30.7], [5.27, 4.47, 30.94], [3.87, 0.3, 28.56], [3.18, 5.17, 28.64], [3.18, 5.16, 26.38], [1.1, 5.86, 26.38], [3.87, 0.3, 24.15], [3.18, 5.17, 24.16], [3.17, 5.17, 21.94], [3.87, 0.3, 21.92], [3.87, 0.3, 19.82], [3.18, 5.17, 19.66], [4.57, 2.39, 30.7], [6.66, 1.69, 30.94], [5.26, 4.47, 28.56], [4.57, 2.39, 28.64], [4.57, 2.39, 26.38], [2.48, 3.08, 26.38], [5.26, 4.47, 24.15], [4.57, 2.39, 24.16], [4.58, 2.39, 21.93], [5.26, 4.48, 21.9], [5.27, 4.47, 19.8], [4.56, 2.39, 19.65], [1.79, 1.0, 30.7], [3.88, 0.3, 30.94], [2.48, 3.08, 28.56], [1.79, 1.0, 28.64], [1.79, 1.0, 26.38], [6.65, 1.69, 26.38], [2.48, 3.08, 24.16], [1.79, 1.0, 24.16], [1.77, 0.99, 21.93], [2.48, 3.08, 21.92], [2.49, 3.08, 19.83], [1.8, 1.0, 19.63]], "relaxed_positions_A": [[0.0, 0.01, 7.46], [1.74, 1.75, 9.31], [6.95, 0.0, 10.99], [1.74, 1.74, 12.67], [6.9, 6.93, 14.19], [1.85, 0.99, 17.93], [5.96, 6.52, 17.98], [0.0, 3.49, 7.46], [1.74, 5.22, 9.31], [6.95, 3.48, 10.99], [1.74, 5.21, 12.67], [0.07, 3.49, 14.24], [1.34, 5.62, 16.04], [0.43, 3.76, 17.98], [3.48, 0.01, 7.46], [5.21, 1.75, 9.31], [3.47, 0.0, 10.99], [5.21, 1.74, 12.67], [3.73, 0.23, 15.11], [6.51, 1.68, 16.21], [3.24, 5.15, 18.01], [3.48, 3.49, 7.46], [5.21, 5.22, 9.31], [3.47, 3.48, 10.99], [5.21, 5.21, 12.67], [2.8, 3.03, 15.35], [5.16, 4.71, 15.86], [4.52, 2.41, 17.97], [5.98, 6.55, 31.1], [1.12, 5.85, 31.33], [6.67, 1.68, 28.95], [5.98, 6.55, 29.03], [5.98, 6.54, 26.77], [3.89, 0.29, 26.77], [6.67, 1.68, 24.54], [5.98, 6.54, 24.56], [5.98, 6.54, 22.33], [6.67, 1.68, 22.29], [6.67, 1.68, 20.15], [5.98, 6.54, 20.05], [0.42, 3.77, 31.1], [2.51, 3.07, 31.33], [1.11, 5.85, 28.95], [0.42, 3.77, 29.03], [0.42, 3.77, 26.77], [5.28, 4.46, 26.77], [1.11, 5.85, 24.54], [0.42, 3.76, 24.56], [0.42, 3.77, 22.33], [1.12, 5.85, 22.29], [1.12, 5.85, 20.17], [0.42, 3.76, 20.05], [3.2, 5.16, 31.1], [5.29, 4.46, 31.33], [3.89, 0.29, 28.95], [3.2, 5.16, 29.03], [3.2, 5.15, 26.77], [1.11, 5.85, 26.77], [3.89, 0.29, 24.54], [3.2, 5.15, 24.56], [3.2, 5.15, 22.33], [3.89, 0.29, 22.29], [3.89, 0.29, 20.19], [3.2, 5.15, 20.06], [4.59, 2.38, 31.1], [6.68, 1.68, 31.33], [5.28, 4.46, 28.95], [4.59, 2.38, 29.03], [4.59, 2.38, 26.77], [2.5, 3.07, 26.77], [5.28, 4.46, 24.54], [4.59, 2.38, 24.56], [4.59, 2.38, 22.33], [5.28, 4.46, 22.29], [5.28, 4.46, 20.18], [4.58, 2.38, 20.05], [1.81, 0.99, 31.1], [3.9, 0.29, 31.33], [2.5, 3.07, 28.95], [1.81, 0.99, 29.03], [1.81, 0.99, 26.77], [6.67, 1.68, 26.77], [2.5, 3.07, 24.54], [1.81, 0.99, 24.56], [1.8, 0.99, 22.33], [2.5, 3.07, 22.29], [2.5, 3.07, 20.19], [1.81, 0.99, 20.03]], "largest_force_eV_per_A": 0.066}, "notes_on_the_results": {"warnings": ["The joined cell has rearranged, moving an atom of Li in Li by 1.9 Å, and another search could end elsewhere.", "In the joined cell, through much of the slab of Li, some distances between neighbours have changed by about 0.4 Å beyond any strain, so it may no longer have the structure that is named."]}, "run_times": ["structure search with the learned potential PET-MAD and D3 (88 atoms): 110 s on 16 vCPUs (AMD EPYC).", "r²SCAN+rVV10 relaxation of a slab in our DFT code, 2 runs (60 to 88 atoms): 45 to 215 s each on 16 vCPUs (Intel Xeon).", "r²SCAN+rVV10 single point of a slab in our DFT code, 2 runs (60 to 88 atoms): 120 to 192 s each on 16 vCPUs (Intel Xeon).", "r²SCAN+rVV10 relaxation of a slab in our DFT code (28 atoms): 70 s on 16 vCPUs (AMD EPYC).", "r²SCAN+rVV10 single point of a slab in our DFT code (28 atoms): 39 s on 16 vCPUs (Intel Xeon)."]}